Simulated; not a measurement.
{"formula": "ZrNbO4", "space_group": "I4_1md", "property": "electric field gradients and quadrupole couplings", "method": {"name": "r²SCAN", "program": "dft", "known_error": "In our tests on 74 crystals, none a known magnet or with a U, 83 quadrupole couplings lay typically 10% from the measured ones, but small ones can be far off, and in four salts with nearly degenerate d orbitals Fe's Mössbauer splittings were mostly 1.6 to 3 times too large."}, "notes": ["The gradients are for atoms at rest. Vzz is the tensor's principal value of largest size. A coupling is the size of eQVzz/h, for the isotope's tabulated quadrupole moment Q (Stone, IAEA, INDC(NDS)-0833, 2021). A site's number counts its element's sites in the structure's order.", "The gradients are those of the magnetic state, whose order, uneven filling of the orbitals or slight distortion can give a site a gradient or an asymmetry that the structure's symmetry forbids. Where it makes a site's atoms differ, the largest is given. An NQR line leaves out the hyperfine field of that order, which would split it.", "The remaining notes are on the crystal's structure and ground state.", "Without a U, r²SCAN can turn an insulating oxide or halide with moments into a metal.", "r²SCAN can give a metal moments that are too large, or that the real one lacks, and can choose the wrong order."], "caution": "Some of these results are doubtful; see the notes after them.", "structure": {"cell": {"a": 6.839, "c": 6.364}, "sites": [["Zr", "4a", 0, 0, 0], ["Nb", "4a", 0, 0, 0.4985], ["O", "8b", 0, 0.2996, 0.5155], ["O", "8b", 0, 0.305, 0.0009]], "relaxed_in": "r²SCAN", "starting_structure": "a calculated one from the Alexandria database"}, "values": {"sites": {"Zr": {"Vzz_1e21_V_per_m2": 7.14, "asymmetry": 0.17, "isotope": "91Zr", "quadrupole_coupling_size_MHz": 30.4, "highest_NQR_line_MHz": 9.07}, "Nb": {"Vzz_1e21_V_per_m2": -2.24, "asymmetry": 0.31, "Vzz_axis": "along c", "isotope": "93Nb", "quadrupole_coupling_size_MHz": 17.4, "highest_NQR_line_MHz": 2.87}, "O1": {"Vzz_1e21_V_per_m2": 1.83, "asymmetry": 0.69, "isotope": "17O", "quadrupole_coupling_size_MHz": 1.13, "highest_NQR_line_MHz": 0.316}, "O2": {"Vzz_1e21_V_per_m2": 1.82, "asymmetry": 0.86, "isotope": "17O", "quadrupole_coupling_size_MHz": 1.13, "highest_NQR_line_MHz": 0.306}}}, "ground_state": {"method": "r²SCAN", "program": "dft", "energy_above_hull_meV_per_atom": 95, "magnetic_order": "ferromagnetic"}, "notes_on_the_results": {"notes": ["By Löwdin's projections, Nb's d orbitals hold 3.20 electrons, and dxy + dx²−y² − (dxz + dyz)/2 − dz² is +0.03, with z along the axis of Vzz. These counts move charge from anions to cations, so they compare only between sites with like neighbours, and to about 0.03 electron. A positive imbalance makes Vzz more positive, but uneven p orbitals, which aren't counted, often outweigh it.", "At Zr, O1 and O2, a coarser mesh of k-points may change the gradient by up to a quarter, or by 0.04 × 10²¹ V/m² where it is small.", "Where the asymmetry is near 1, Vzz's sign and axis say little.", "The remaining notes are on the crystal's structure and ground state.", "Another structure of this formula, one from the Materials Project in space group C2/c, lies 15 meV per atom below the crystal."]}, "run_times": {"this_property": ["r²SCAN single point with electric field gradients, 2 runs (12 atoms, spin-polarised): 22 s (576 k-points) and 34 s (11×11×11 k-mesh) on 16 vCPUs (AMD EPYC).", "r²SCAN single point (12 atoms, 576 k-points, spin-polarised): 22 s on 16 vCPUs (AMD EPYC).", "Together these used 21 vCPU-minutes."]}}